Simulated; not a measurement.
{"formula": "CuNbO3", "space_group": "P2_1/c", "property": "point defect", "of": {"defect": "interstitial Nb"}, "method": {"name": "HSE06 supercell at one k-point, with the atoms held where r²SCAN left them after a search in PBEsol, and corrected for its size", "program": "VASP 6.6.1, with our DFT code for the band gap and the permittivities, and pydefect 0.10.1 for the correction"}, "notes": ["Charges from +5 to +1 were calculated, in a supercell of 80 atoms whose images lie 10.2 Å apart. There, at one mean-value k-point, away from Γ, VASP relaxed 16 defect structures with PBEsol, and then, with r²SCAN, the best at each charge that the defect held. A relaxation stops, often at its first step in the second functional, once it is predicted to gain under 4 meV more in the first or 8 meV in the second, and that gain is counted. One that runs out of steps may have up to 50 meV left. The size correction (after Kumagai and Oba) uses a static permittivity of 35 to 54 by axis.", "VASP then ran HSE06 on five of the defect's structures and on the perfect cell, with the atoms held. Those are the states that were stable in r²SCAN or might become so, with any other spin that lay lowest in PBEsol but that neither of the two could hold, and the hybrid hasn't tested any other charge. The valence-band top is the perfect cell's highest level, moved by r²SCAN's step from its k-point to the true top, and the gap of 1.8 eV is HSE06's by our DFT code.", "The remaining notes are on the crystal's structure and ground state.", "A real form can lie above another if it is made at high pressure or temperature. DFT can also misrank two forms, as r²SCAN puts rutile above anatase, and hcp Co above bcc.", "r²SCAN binds monovalent Cu in oxides too weakly against divalent Cu and the metal, by about 0.1 eV for each Cu atom in our test against measurement. So it makes Cu₂O unstable against CuO and Cu, though the real one is stable.", "r²SCAN puts Cu's and Ag's filled d levels too high, so such a compound's gap is typically 0.8 to 1.5 eV too narrow, and can close."], "caution": "Some of these results are doubtful; see the notes after them.", "structure": {"cell": {"a": 5.65, "b": 5.115, "c": 7.685, "beta": 95.35}, "sites": [["Cu", "4e", 0.2403, 0.2303, 0.0025], ["Nb", "4e", 0.2584, 0.732, 0.2815], ["O", "4e", 0.0527, 0.0646, 0.8079], ["O", "4e", 0.247, 0.6215, 0.0056], ["O", "4e", 0.437, 0.0549, 0.1917]], "relaxed_in": "r²SCAN", "starting_structure": "a measured one from the Crystallography Open Database"}, "values": {"host_band_gap_eV": 1.82, "stable_charges": null, "transition_levels": [{"charges": "+5/+3", "above_valence_band_eV": 1.31, "below_conduction_band_eV": 0.51}, {"charges": "+3/+1", "above_valence_band_eV": 1.54, "below_conduction_band_eV": 0.28}, {"charges": "+1/0", "above_valence_band_eV": null, "below_conduction_band_eV": null}]}, "ground_state": {"method": "r²SCAN", "program": "our DFT code", "energy_above_hull_meV_per_atom": 73, "magnetic_order": "none"}, "notes_on_the_results": {"notes": ["The study in r²SCAN has these doubts. No charge more negative than +1 was calculated. The defect may rearrange again to take more carriers, so which of those are stable isn't known. The hybrid ran only on its structures, so a level beside a charge of 0 isn't settled here either.", "As the Fermi level rises through the gap, the defect's charge seems to go from +5 to +3, then +1, then 0. (+5/+3) lies 1.31 eV above the valence-band top and 0.51 eV below the conduction-band bottom. It takes more than one electron at once (negative U), and there the charge +4 lies 0.19 eV higher. (+3/+1) lies 1.54 eV above the valence-band top and 0.28 eV below the conduction-band bottom. It takes more than one electron at once (negative U), and there the charge +2 lies 0.20 eV higher by a hydrogen-like estimate. (+1/0) is shallow: no supercell had that charge, and a hydrogen-like model with a calculated band mass of 1.3 free-electron masses binds it by under 0.01 eV. No negative state was found to be stable in the gap.", "Counting from the valence-band top, the study from r²SCAN's energies, in the same gap, has (+5/+3) at 1.53 eV; (+3/+1) at 1.67 eV; (+1/0) shallow, under 0.01 eV from the conduction-band bottom by a hydrogen-like model. Not all of that study's levels are settled.", "At a charge of +3, it has 6 O at 1.95 to 2.22 Å, and one Cu atom has moved 2.3 Å away from it. At a charge of +1, it has 6 O at 2.05 to 2.23 Å, and one Cu atom has moved 2.3 Å away from it. At a charge of +5, it has 6 O at 1.94 to 2.22 Å, and one Cu atom has moved 2.2 Å away from it.", "At a charge of +5, HSE06 leaves a force of 1.0 eV/Å, net of any in the perfect cell, on an atom, so that state might gain up to some tenths of an eV by relaxing.", "At a charge of +1 at least one starting structure didn't settle, or rearranged the whole cell, and is left out. Where Nb has a partly filled d or f shell, its levels are less sure, since its structures and spins come from semilocal functionals, and a hybrid too can misplace such a shell. No run was made at a charge of 0, so a deeper state there isn't ruled out. No run was made at a negative charge, since the search stops where PBEsol shows no level of the defect's own for more electrons, so such a state isn't ruled out. At a charge of +5 the correction for the cell's size is 1.4 eV. It takes the charge as a point, and hasn't been tested here at so high a charge, so what rests on that state is less sure than usual.", "Each charge's spin was chosen at a k-point that splits degenerate levels, and in PBEsol unless another came close there, so a higher one may be the true one. Only its likeliest places were calculated, so a lower one may have been missed. At a charge of +3, +1 and +5 it has pushed one Cu so far that it may have taken that atom's site, and left that atom as the interstitial. The two may then cost less apart. Only the nearest neighbours are listed, so longer bonds may be left out.", "The remaining notes are on the crystal's structure and ground state.", "The crystal's relaxation began in space group Pc with 20 atoms in the primitive cell, and ended within 0.03 Å of the higher symmetry of space group P2_1/c.", "Another structure of this formula, a measured one (COD 1530352) in space group C2/m, lies 41 meV per atom below the crystal."], "on_the_method": {"known_error": "This sort of defect wasn't checked systematically, but donors' levels deeper than 0.1 eV were 0.3 eV from measured ones on average, and anion vacancies' 0.5 eV."}}, "run_times": {"this_property": ["Our DFT code, r²SCAN single point (20 atoms, 48 k-points): 16 s on 4 vCPUs (Intel Xeon).", "Our DFT code, r²SCAN single point (20 atoms, 168 k-points): 8 s on 16 vCPUs (AMD EPYC).", "Our DFT code, HSE06 single point with band energies (20 atoms, 72 k-points, bands at 4 k-points): 2.9 min on 16 vCPUs (Intel Xeon).", "Our DFT code, r²SCAN single point with band energies (20 atoms, 80 k-points, bands at 4 k-points): 19 s on 4 vCPUs (Intel Xeon).", "Our DFT code, r²SCAN DFPT Γ-point phonons, permittivity and Born charges with their ground state (20 atoms, 96 k-points, further k-points of its own for the field's response): 1.9 min on 16 vCPUs (AMD EPYC).", "pydefect, finite-size charge corrections, 29 runs: 2 to 3 s each on 4 vCPUs (AMD EPYC), summing to 76 s.", "Its runs, timed or not, include those on the perfect crystal, and the semilocal search for the defect's structures."]}}